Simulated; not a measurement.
{"formula": "La2AgAu", "space_group": "Pmn2_1", "property": "electric field gradients and quadrupole couplings", "method": {"name": "r²SCAN", "program": "dft", "known_error": "These runs use's own PAW data, which differ from the ground state's."}, "notes": ["The gradients are for atoms at rest. Vzz is the tensor's principal value of largest size. A coupling is the size of eQVzz/h, for the isotope's tabulated quadrupole moment Q (Stone, IAEA, INDC(NDS)-0833, 2021). A site's number counts its element's sites in the structure's order.", "Spin–orbit coupling is left out, which can move the gradients at and beside Au. In our tests it moved some heavy elements' by next to nothing, and Bi's in Bi₂Se₃ by over half."], "caution": "Some of these results are doubtful; see the notes after them.", "values": {"sites": {"La1": {"Vzz_1e21_V_per_m2": 7.89, "asymmetry": 0.07, "isotope": "139La", "quadrupole_coupling_size_MHz": 39.3, "highest_NQR_line_MHz": 8.42}, "La2": {"Vzz_1e21_V_per_m2": 10.9, "asymmetry": 0.06, "isotope": "139La", "quadrupole_coupling_size_MHz": 54.3, "highest_NQR_line_MHz": 11.6}, "Ag": {"Vzz_1e21_V_per_m2": -7.61, "asymmetry": 0.62}, "Au": {"Vzz_1e21_V_per_m2": -15.4, "asymmetry": 0.66, "Vzz_axis": "along a", "isotope": "197Au", "quadrupole_coupling_size_MHz": 203, "highest_NQR_line_MHz": 109}}}, "structure": {"cell": {"a": 4.919, "b": 7.684, "c": 5.939}, "sites": [["La", "2a", 0, 0.0639, 0], ["La", "2a", 0, 0.5667, 0.2174], ["Ag", "2a", 0, 0.7121, 0.7185], ["Au", "2a", 0, 0.2111, 0.5003]], "relaxed_in": "r²SCAN", "starting_structure": "a calculated one from the Open Quantum Materials Database"}, "ground_state": {"method": "r²SCAN", "program": "dft", "energy_above_hull_meV_per_atom": 0, "magnetic_order": "none"}, "notes_on_the_results": {"notes": ["By Löwdin's projections in the DFT code, Au's d orbitals hold 9.57 electrons, and dxy + dx²−y² − (dxz + dyz)/2 − dz² is 0.00, with z along the axis of Vzz. These counts move charge from anions to cations, so they compare only between sites with like neighbours, and to about 0.03 electron. A positive imbalance makes Vzz more positive, but uneven p orbitals, which aren't counted, often outweigh it.", "The gradient at Au is less sure than the known error says. Those of linear gold(I) were 11 to 38% too small, and those of square-planar gold(III) up to 1.9 mm/s off, most of all where the measured one is near zero.", "At La1, La2 and Ag, a coarser mesh of k-points may change the gradient by up to a quarter, or by 0.04 × 10²¹ V/m² where it is small."]}, "run_times": {"this_property": ["r²SCAN single point with electric field gradients (8 atoms, 1,760 k-points): 50 s on 16 vCPUs (Intel Xeon).", "r²SCAN single point with electric field gradients on a coarser k-mesh as a check (8 atoms, 840 k-points): 1.9 min on 4 vCPUs (Intel Xeon).", "r²SCAN single point (8 atoms, 400 k-points): 95 s on 4 vCPUs (Intel Xeon).", "Together these used 27 vCPU-minutes."]}}